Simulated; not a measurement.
{"formula": "Rb2Hg2PuTe4", "space_group": "C2/m", "property": "band gap", "method": {"name": "HSE06, without phonons or spin–orbit coupling", "program": "dft", "known_error": "In our tests HSE06 left no gap in two magnets that are measured to have one of about 1 eV or more."}, "notes": ["The calculation keeps the crystal's symmetry, so it could miss a gap that needs orbitals or charges to order, or atoms to pair.", "The remaining notes are on the crystal's structure and ground state.", "A partly filled 5f shell has several states in r²SCAN, and a calculation can end in one that is up to 0.1 eV per atom above the lowest, with another gap and another ranking of the magnetic orders. In our tests, r²SCAN's volumes for metals with moments on plutonium ran from 6% too small to 10% too large.", "The ground state's moments on plutonium are the spins alone, without the orbital moments that spin–orbit coupling brings. The real moments on plutonium, and their order, may be quite different, and in many such metals they vanish.", "DFT can miss strong correlation in the 5f bands of plutonium, so the real states at the Fermi level may be quite different.", "r²SCAN+rVV10 can give a metal moments that are too large, or that the real one lacks, and can choose the wrong order."], "caution": "The crystal's structure or ground state is in some doubt; see the notes after the results.", "values": {"band_gap_eV": 0.0}, "structure": {"cell": {"a": 16.771, "b": 4.764, "c": 8.509, "beta": 108.82}, "sites": [["Rb", "4i", 0.1304, 0, 0.5784], ["Hg", "4i", 0.3349, 0, 0.0153], ["Pu", "2a", 0, 0, 0], ["Te", "4i", 0.2026, 0, 0.1894], ["Te", "4i", 0.4994, 0, 0.2533]], "relaxed_in": "r²SCAN+rVV10", "starting_structure": "a calculated one from the Alexandria database"}, "ground_state": {"method": "r²SCAN+rVV10", "program": "dft", "energy_above_hull_meV_per_atom": 57, "band_gap_eV": 0.0, "band_gap_with_spin_orbit_eV": 0.0, "magnetic_order": "ferromagnetic", "kind_of_order_is_decided_in_this_method": false}, "notes_on_the_results": {"notes": ["Neither spin has a gap at the Fermi level in HSE06.", "The remaining notes are on the crystal's structure and ground state.", "The magnetic order is undecided, since an order that lay near or below parallel spins in rougher runs has no final run on this structure.", "A distortion to a lower symmetry strains the crystal by up to 0.4% and shifts atoms by up to 0.02 Å, which is averaged out in the structure that is given."]}, "run_times": {"this_property": ["HSE06 single point with band energies (9 atoms, 54 k-points, bands at 12 k-points, spin-polarised): 20 min on 32 vCPUs (Intel Xeon).", "PBEsol+U single point, 3 runs (9 atoms, 12 k-points, spin-polarised): 17 s to 3.6 min each on 4 vCPUs (Intel Xeon), summing to 4.5 min.", "PBEsol+U search for the lowest filling of the orbitals (9 atoms, 12 k-points, spin-polarised, light settings): 3.5 min on 4 vCPUs (Intel Xeon).", "HSE06 single point with band energies, with its SCF unconverged, 2 runs (9 atoms, 54 k-points, bands at 12 k-points, spin-polarised): 3.5 to 6.4 min each on 32 vCPUs (Intel Xeon).", "Together these used 16 vCPU-hours."]}}